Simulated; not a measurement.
{"formula": "Ca2AsPO7", "space_group": "Cm", "property": "electronic permittivity and Born charges", "method": {"name": "HSE06 perturbation theory, with the ions held, on the structure from r²SCAN", "program": "dft", "known_error": "In our tests of HSE06 on 19 crystals without moments, the electronic permittivity was typically 2% from the measured one, and at worst 35% too low."}, "notes": ["The indices and the reflectance, at normal incidence, hold well below the gap and above the vibrations, and the polarisability is by Clausius and Mossotti's relation. A single permittivity is a mean over directions, and the single index and the reflectance follow from the mean electronic permittivity. The principal indices are listed lowest first, and the birefringence is their spread.", "Tensors have x along a and y in the plane of a and b, and a Born tensor is that of the atom at its site's listed position, with a row for each direction of the field. An element's sites are numbered in the structure's order.", "The structure's stability wasn't tested in HSE06.", "The remaining notes are on the crystal's structure and ground state.", "The gap in r²SCAN is typically 20 to 30% too narrow, by our tests."], "structure": {"cell": {"a": 6.946, "b": 9.217, "c": 4.781, "beta": 100.84}, "sites": [["Ca", "4b", 0, 0.1928, 0], ["As", "2a", 0.2847, 0, 0.5874], ["P", "2a", 0.7253, 0, 0.4142], ["O", "2a", 0.148, 0, 0.2635], ["O", "2a", 0.5294, 0, 0.5433], ["O", "2a", 0.8857, 0, 0.6808], ["O", "4b", 0.2276, 0.363, 0.2344], ["O", "4b", 0.2668, 0.1523, 0.7683]], "relaxed_in": "r²SCAN", "starting_structure": "a calculated one from the Open Quantum Materials Database"}, "values": {"electronic_permittivity": 2.67, "refractive_index": 1.63, "principal_refractive_indices": [1.621, 1.627, 1.653], "birefringence": 0.032, "reflectance_below_the_gap": 0.058, "electronic_polarisability_Å3_per_formula_unit": 12.8, "electronic_permittivity_tensor": [[2.73, 0, 0.02], [0, 2.65, 0], [0.02, 0, 2.63]], "born_charges_e": [{"site": "Ca", "mean": 2.47, "tensor": [[2.45, -0.05, 0.09], [-0.16, 2.54, -0.03], [0.11, -0.1, 2.41]]}, {"site": "As", "mean": 3.69, "tensor": [[4.27, 0, -0.03], [0, 3.29, 0], [-0.19, 0, 3.5]]}, {"site": "P", "mean": 3.76, "tensor": [[4.2, 0, -0.35], [0, 3.43, 0], [-0.07, 0, 3.64]]}, {"site": "O1", "mean": -1.71, "tensor": [[-1.52, 0, -0.54], [0, -1.45, 0], [-0.46, 0, -2.15]]}, {"site": "O2", "mean": -2.02, "tensor": [[-3.88, 0, 0.9], [0, -0.95, 0], [0.76, 0, -1.21]]}, {"site": "O3", "mean": -1.79, "tensor": [[-1.85, 0, -0.72], [0, -1.38, 0], [-0.56, 0, -2.14]]}, {"site": "O4", "mean": -1.74, "tensor": [[-1.5, 0.11, 0.17], [-0.01, -2.08, -0.66], [0.07, -0.69, -1.63]]}, {"site": "O5", "mean": -1.69, "tensor": [[-1.55, 0.06, 0.12], [-0.03, -1.94, -0.57], [0.09, -0.57, -1.58]]}]}, "ground_state": {"method": "r²SCAN", "program": "dft", "energy_above_hull_meV_per_atom": 25, "magnetic_order": "none"}, "run_times": {"this_property": ["HSE06 single point (11 atoms, 24 k-points): 6 s on 16 vCPUs (AMD EPYC).", "HSE06 DFPT permittivity and Born charges with their ground state (11 atoms, 24 k-points, further k-points of its own for the field's response): 36 s on 16 vCPUs (AMD EPYC).", "Together these used 11 vCPU-minutes."]}}